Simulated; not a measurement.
{"formula": "KBaAsS4", "space_group": "P2_1/m", "property": "refractive index and optical absorption", "method": {"name": "r²SCAN+rVV10 by independent particles, moved to HSE06's gap, without excitons, local fields, phonons or spin–orbit coupling", "program": "dft", "known_error": "In our tests on 54 crystals with direct gaps over 1.2 eV, it missed the refractive index measured below the gap by 3% on average, while Abbe numbers were about a quarter too high, and absorption near the edge was often only half the measured."}, "notes": ["The onsets share the error of HSE06's gap. In our tests on 150 semiconductors to which it gave 1 to 4 eV, HSE06 missed the measured gap by 0.3 eV on average, and was up to about 1 eV too narrow in ionic ones.", "Coordinates of k are in the reciprocal axes of the conventional cell.", "The remaining notes are on the crystal's structure and ground state.", "The gap in r²SCAN+rVV10 is typically 20 to 30% too narrow, by our tests."], "values": {"refractive_index_at_long_wavelengths": 2.09, "electronic_permittivity": 4.39, "refractive_index_at_589_nm": 2.18, "refractive_index_at_589_nm_by_polarisation": {"at 47° from c": 2.14, "at 29° from a": 2.19, "along b": 2.2}, "birefringence_at_long_wavelengths": 0.043, "birefringence_at_589_nm": 0.062, "abbe_number": 16, "onset_of_direct_absorption_at_1_per_μm_eV": 3.02, "onset_above_band_gap_eV": 0.1, "onset_of_direct_absorption_at_10_per_μm_eV": 3.95, "direct_absorption_at_589_nm_per_μm": 0, "efficiency_of_an_ideal_solar_cell_0.5_μm_thick_by_direct_absorption_percent": 4.2}, "structure": {"cell": {"a": 6.766, "b": 6.785, "c": 8.99, "beta": 107.4}, "sites": [["K", "2e", 0.2074, 0.25, 0.4271], ["Ba", "2e", 0.2797, 0.25, 0.9596], ["As", "2e", 0.6914, 0.25, 0.7823], ["S", "2e", 0.8409, 0.25, 0.0361], ["S", "2e", 0.9094, 0.25, 0.6506], ["S", "4f", 0.5084, 0.0048, 0.2682]], "relaxed_in": "r²SCAN+rVV10", "starting_structure": "a calculated one from the Alexandria database"}, "ground_state": {"method": "r²SCAN+rVV10", "program": "dft", "energy_above_hull_meV_per_atom": 0, "magnetic_order": "none"}, "notes_on_the_results": {"notes": ["Every transition is moved up by 0.78 eV, which makes the least direct gap 2.92 eV, as in HSE06. That is also its band gap.", "The transition across r²SCAN+rVV10's least direct gap, at the zone-boundary point k = (0.5, 0, 0), is weak: its Kane energy 2|p|²/m is 0.06 eV, as a mean over polarisations. The first transition at that point whose mean Kane energy is 1 eV or more lies 2.31 eV higher.", "Some polarisation reaches 1 per μm at 2.98 eV, and at 3.62 eV all of them do, a spread of 0.64 eV. The first polarisation lies along b and the last at 30° from a, 90° apart.", "Up to 10 eV, the mean ε₂, smoothed by 0.1 eV, has peaks of 1.8 at 4.4 eV and 8.6 at 7.7 eV.", "Sunlight (AM1.5G) offers 2.3 mA/cm² above the band gap of 2.92 eV, of which a film 500 nm thick on a mirror, with no reflection at its front, absorbs 1.7. With only the radiative loss of a perfect absorber with that gap, a film's efficiency would be 4.2%."]}, "run_times": {"this_property": ["HSE06 single point with band energies (14 atoms, 24 k-points, bands at 3 k-points): 20 s on 16 vCPUs (Intel Xeon).", "r²SCAN+rVV10 single point with independent-particle optics (14 atoms, 48 k-points, 24-point k-mesh for the optics, 138 bands, k·p interpolation between the k-points): 1.7 min on 4 vCPUs (Intel Xeon).", "r²SCAN+rVV10 single point with independent-particle optics (14 atoms, 48 k-points, 1 k-point for the optics, 36 empty bands): 46 s on 4 vCPUs (Intel Xeon).", "Together these used 15 vCPU-minutes."]}}